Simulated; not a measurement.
{"formula": "BaCoTaO5", "space_group": "C2/c", "property": "lattice thermal conductivity", "of": {"temperature_K": 300}, "method": {"name": "harmonic phonons by finite displacements in r²SCAN+U", "program": "Our DFT code for the forces and phonopy 4.13 for the interpolation, with our own scripts for the force constants and sums", "known_error": "In our tests of r²SCAN, 11 of 136 crystals with a measured structure had an imaginary mode, and in 7 crystals whose lowest mode was at 20i to 73i cm⁻¹, VASP's lay within 9 cm⁻¹ of it."}, "notes": ["Wavevectors q are in the reciprocal axes of the conventional cell. After ≡ comes the shortest equivalent one.", "The values leave out spin–orbit coupling.", "The remaining notes are on the crystal's structure and ground state.", "In our tests on oxides, the gap in r²SCAN with a U missed measured ones by 0.5 eV on average, and was about as often too wide as too narrow.", "r²SCAN+U can choose the wrong magnetic order, or give one to a crystal that really has none."], "values": {"conductivity_W_per_m_K": null}, "structure": {"cell": {"a": 6.89, "b": 9.598, "c": 7.521, "beta": 111.81}, "sites": [["Ba", "4e", 0, 0.3307, 0.25], ["Co", "4e", 0, 0.6843, 0.25], ["Ta", "4a", 0, 0, 0], ["O", "4e", 0, 0.0562, 0.25], ["O", "8f", 0.0826, 0.1932, 0.5967], ["O", "8f", 0.1994, 0.438, 0.9126]], "relaxed_in": "r²SCAN+U (U = 2.3 eV on Co)", "starting_structure": "a calculated one from the Alexandria database"}, "ground_state": {"method": "r²SCAN+U", "program": "our DFT code", "energy_above_hull_meV_per_atom": 82, "magnetic_order": "antiferromagnetic"}, "notes_on_the_results": {"notes": ["No conductivity was calculated, since the Boltzmann equation needs every phonon to be real.", "There are imaginary modes at 3 of the 6 wavevectors that were calculated. The lowest calculated mode is 93i cm⁻¹ at the zone-boundary point q = (1, 0, 0) ≡ (0, 1, 0). It has 36% of its kinetic energy on Co, 32% on O and 31% on Ta, and moves the atoms mostly along a. O moves furthest. So the crystal would distort at 0 K, unless zero-point motion prevents it. Heat can make such a structure stable, which harmonic phonons can't show."]}, "run_times": {"this_property": ["Our DFT code, r²SCAN+U single point, 122 runs (spin-polarised): from 55 s (32 atoms, 64 k-points) to 3.4 min (64 atoms, 32 k-points) on 16 vCPUs (AMD EPYC), summing to 4.4 h.", "Our DFT code, PBEsol+U single point, 2 runs (32 atoms, 24 k-points, spin-polarised): 40 to 55 s each on 4 vCPUs (AMD EPYC).", "Our DFT code, PBEsol+U single point (32 atoms, 90 k-points, spin-polarised): 35 s on 16 vCPUs (AMD EPYC).", "Our DFT code, PBEsol+U search for the lowest filling of the orbitals (32 atoms, 6 k-points, spin-polarised, light settings): 98 s on 4 vCPUs (AMD EPYC).", "Our DFT code, PBEsol+U relaxation (32 atoms, 24 k-points, spin-polarised, 6 steps): 29 s on 16 vCPUs (AMD EPYC).", "Our DFT code, PBEsol+U single point with band energies, 3 runs (32 atoms, 90 k-points, spin-polarised): from 39 s (bands at 17 k-points) to 59 s (bands at 71 k-points) on 16 vCPUs (AMD EPYC), summing to 2.4 min.", "Our DFT code, PBEsol+U DFPT permittivity and Born charges with their ground state (32 atoms, 48 k-points, further k-points of its own for the field's response, spin-polarised): 2.7 min on 16 vCPUs (AMD EPYC).", "phonopy, phonon spectrum and thermal properties from given force constants (16 atoms): 5 s on 4 vCPUs (AMD EPYC).", "phonopy, phonon density of states from given force constants (16 atoms): 3 s on 4 vCPUs (AMD EPYC).", "Together these used 72 vCPU-hours."]}}